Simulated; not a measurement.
{"formula": "MnCoAs2", "space_group": "Pmc2_1", "property": "relaxed structure and formation energy", "method": {"name": "r²SCAN", "program": "dft", "known_error": "On magnetic metals in our tests, it missed measured formation enthalpies by 0.08 eV per atom and volumes by 2% on average. Its competing phases and elements may have used one too. Put on one zero, their energies agreed within 0.13 meV per atom in nine of ten, but about one magnetic run in fifty ended in another state."}, "notes": ["A learned potential took the relaxation's first steps, and DFT finished it. No distortion of lower symmetry was looked for, except any that an order of spins or orbitals brings, so the crystal may be unstable against one.", "The hull is built from a list of measured and predicted phases of these elements, in the same method. Most of those were relaxed by a learned potential and then loosely by DFT, which in a few left the potential's cell as it was.", "In our tests the cohesive energies of 22 transition metals missed by 0.4 eV per atom on average, and a compound carries its elements' errors in proportion.", "The states at the Fermi level are averaged over about 0.1 eV.", "A label such as As1 counts that element's sites, in the structure's order.", "Our list of phases has no other structure of this formula, so none was compared.", "r²SCAN puts the magnetic metals Cr, Fe and Co too low in energy beside many of their compounds, so one that has been made can seem unstable, most of all where that element is among its competing phases. In our tests, the formation energies of CoSb, Co₂P, Zr₂Co, HfCo₂, FeGe, FeSi and Cr₃Si lay about 0.1 to 0.2 eV per atom above measured ones, but those of Pt's alloys with Cr or Fe (CrPt₃, FePt, FePt₃ and Fe₃Pt) lay about as far below.", "r²SCAN can give a metal moments that are too large, or that the real one lacks, and can choose the wrong order."], "structure": {"cell": {"a": 3.57, "b": 6.181, "c": 5.337}, "sites": [["Mn", "2a", 0, 0.0363, 0], ["Co", "2b", 0.5, 0.4706, 0.0101], ["As", "2a", 0, 0.3471, 0.2889], ["As", "2b", 0.5, 0.1833, 0.7165]], "relaxed_in": "r²SCAN", "before_relaxation": {"source": "a calculated one from the Open Quantum Materials Database", "space_group": "Pmc2_1", "cell": {"a": 3.474, "b": 5.955, "c": 5.324}, "sites": [["Mn", "2a", 0, 0.0449, 0], ["Co", "2b", 0.5, 0.4462, 0.0025], ["As", "2a", 0, 0.3394, 0.3003], ["As", "2b", 0.5, 0.1719, 0.6972]]}}, "values": {"formation_energy_eV_per_atom": -0.257, "energy_above_hull_meV_per_atom": 83, "cohesive_energy_eV_per_atom": 3.68, "band_gap_eV": 0.0, "states_at_fermi_level_per_eV_per_atom": 0.52, "unenhanced_sommerfeld_coefficient_mJ_per_K2_per_mol_of_atoms": 1.21, "density_g_per_cm3": 7.44, "volume_Å3_per_atom": 14.72, "magnetic_order": "antiferromagnetic", "kind_of_order_is_decided_in_this_method": true, "net_moment_μB_per_formula_unit": 0.0, "dimensions_of_bonding": 3, "is_polar": true, "nearest_neighbours_Å": {"Co–As": 2.37, "Mn–As": 2.46}, "neighbours": {"Mn": "6 As at 2.46 to 2.62 Å and 2 Mn at 2.71 Å [MnAs₆ octahedron, angles 73 to 98°]", "Co": "6 As at 2.37 to 2.45 Å and 2 Co at 2.69 Å [CoAs₆ octahedron, angles 79 to 100°]", "As1": "4 Co (2 at 2.42 and 2 at 2.45 Å) and 2 Mn at 2.46 and 2.62 Å", "As2": "2 Co at 2.37 and 2.41 Å and 4 Mn (2 at 2.51 and 2 at 2.52 Å)"}, "shortest_distances_of_other_pairs_Å": {"Mn–Co": 3.22}, "lowest_mixture_of_other_formulas": [{"formula": "CoAs2", "space_group": "P2_1/c", "share_of_atoms": 0.375, "formation_energy_eV_per_atom": -0.277, "structure_is_from": "the Materials Project"}, {"formula": "MnCoAs", "space_group": "P4/nmm", "share_of_atoms": 0.375, "formation_energy_eV_per_atom": -0.332, "structure_is_by_analogy": true}, {"formula": "MnAs", "space_group": "P6_3/mmc", "share_of_atoms": 0.25, "formation_energy_eV_per_atom": -0.446, "structure_is_from": "the Materials Project"}], "energy_above_that_mixture_meV_per_atom": 83}, "notes_on_the_results": {"notes": ["Through its 6 As, Mn shares faces with 2 Mn, edges with 2 Mn and 4 Co, and corners with 4 Mn (Mn–As–Mn 126°) and 8 Co. Through its 6 As, Co shares faces with 2 Co, edges with 4 Mn and 2 Co, and corners with 8 Mn and 4 Co (Co–As–Co 134°).", "The formation energy is relative to antiferromagnetic δ-Mn (lower in r²SCAN than its usual form), ferromagnetic fcc Co (lower in r²SCAN than its usual form) and black As (not its usual form).", "The relaxed crystal is itself among the listed phases, one built by analogy with a form of MnCoP₂."]}, "run_times": {"relaxation_and_ground_state": ["The learned potential PET-OMat, first guess at the structure, which DFT may not use (8 atoms): 12 s on 4 vCPUs (AMD EPYC).", "r²SCAN single point (8 atoms, 90 k-points, spin-polarised): 2.8 min on 4 vCPUs (AMD EPYC).", "r²SCAN single point, 7 runs (spin-polarised, light settings): from 57 s (16 atoms, 192 k-points) to 4.2 min (8 atoms, 400 k-points) on 16 vCPUs (AMD EPYC), summing to 13 min.", "r²SCAN single point (16 atoms, 6×6×6 k-mesh, spin-polarised, light settings): 5.9 min on 32 vCPUs (AMD EPYC).", "r²SCAN relaxation, 3 runs (spin-polarised): from 65 s (16 atoms, 180 k-points, 8 steps) to 2.3 min (16 atoms, 189 k-points, 8 steps) on 16 vCPUs, summing to 4.6 min.", "r²SCAN single point, 3 runs (8 atoms, spin-polarised, light settings): from 35 s (384 k-points) to 50 s (400 k-points) on 4 vCPUs (AMD EPYC), summing to 2.2 min.", "r²SCAN single point, 16 runs (spin-polarised): from 17 s (8 atoms, 400 k-points, light settings) to 45 s (16 atoms, 360 k-points) on 16 vCPUs, summing to 7.3 min.", "r²SCAN single point, with its SCF unconverged (8 atoms, 400 k-points, spin-polarised, light settings): 9.8 min on 4 vCPUs (AMD EPYC).", "r²SCAN single point with band energies (16 atoms, 360 k-points, bands at 265 k-points, spin-polarised): 2.0 min on 16 vCPUs (AMD EPYC).", "Together these used 11 vCPU-hours."]}}